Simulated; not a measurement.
{"formula": "ZnGaON", "space_group": "Pmc2_1", "property": "orbital make-up of the electronic states", "method": {"name": "r²SCAN, with Löwdin's projections of the states", "program": "our DFT code", "known_error": "In our tests on 61 crystals, our DFT code and VASP agreed within 0.05 eV on a centre and 1 point on a share nine times in ten, but another choice of orbitals often changes a share by 10 to 60% of itself, and typically moves a centre by 0.1 eV, or by 0.3 for an early metal's d and 0.7 for a metal's p."}, "notes": ["Our DFT code projects the states on free atoms' orbitals, made orthogonal by Löwdin's method, and our own script averages over energy, so counts and shares are approximate.", "A shell's centre is the mean energy of the middle 80% of its filled states, over all its element's atoms, and its marks are the means around their 10% and 90% points. Its count includes its share of the bonds, so a formally empty shell has one too.", "What a shell has below the lowest energy that is counted, as in the 2s bands of N, O and F, is left out, so its count can be short.", "In our tests against measurement (in arXiv:1505.05245 and arXiv:2007.11150), r²SCAN put the d states of Zn and Cd 1.6 to 3.2 eV too high.", "Energies are from the valence-band top, and states are counted down to −12 eV, or −17 for Zn 3d and Ga 4s. A shell may have gaps between its marks, so its centre is a mean and needn't be a level. Weight in a distant band can pull a mark far out, and the centre too.", "The shares of the highest filled and the lowest empty state are means over any states that are degenerate with them. Those within 0.3 eV can differ, since a flatter band nearby can outweigh that state.", "The remaining notes are on the crystal's structure and ground state.", "The gap of an oxide of Zn, Cd, In or tetravalent Sn in r²SCAN is often half the real one."], "caution": "Some of these results are doubtful; see the notes after them.", "structure": {"cell": {"a": 3.227, "b": 5.541, "c": 5.229}, "sites": [["Zn", "2a", 0, 0.175, 0], ["Ga", "2b", 0.5, 0.3482, 0.4839], ["O", "2a", 0, 0.1805, 0.6009], ["N", "2b", 0.5, 0.3368, 0.1234]], "relaxed_in": "r²SCAN", "starting_structure": "a calculated one from the Materials Project"}, "values": {"filled_shells": {"Zn 3d": {"electrons_per_atom": 10.0, "centre_eV": -5.55, "lower_mark_eV": -6.5, "upper_mark_eV": -3.5}, "Ga 4s": {"electrons_per_atom": 0.7, "centre_eV": -7.54, "lower_mark_eV": -15.2, "upper_mark_eV": -3.5}, "Ga 4p": {"electrons_per_atom": 0.9, "centre_eV": -4.5, "lower_mark_eV": -6.9, "upper_mark_eV": -1.9}, "O 2p": {"electrons_per_atom": 5.1, "centre_eV": -4.5, "lower_mark_eV": -6.9, "upper_mark_eV": -2.0}, "N 2p": {"electrons_per_atom": 4.6, "centre_eV": -2.93, "lower_mark_eV": -6.5, "upper_mark_eV": -0.8}}, "shares_within_0.3_eV_of_the_valence_band_top_percent": {"N 2p": 79, "Zn 3d": 13, "O 2p": 3, "Ga 4p": 1, "the rest": 4}, "shares_within_0.3_eV_of_the_conduction_band_bottom_percent": {"Ga 4s": 27, "N 2p": 5, "Ga 4p": 5, "O 2p": 3, "Zn 3d": 1, "the rest": 59}, "shares_of_the_highest_filled_state_percent": {"N 2p": 81, "Zn 3d": 13, "O 2p": 3, "the rest": 3}, "shares_of_the_lowest_empty_state_percent": {"Ga 4s": 29, "Ga 4p": 4, "the rest": 66}}, "ground_state": {"method": "r²SCAN", "program": "our DFT code", "energy_above_hull_meV_per_atom": 76, "magnetic_order": "none"}, "notes_on_the_results": {"notes": ["At the conduction-band bottom the band is so light that few k-points lie near it, so the shares within 0.3 eV of it may be off by 10 points.", "The rest of the states lies in shells that aren't named, such as most elements' outer s, or in no orbital, as between the atoms. At the conduction-band bottom it is so large that the named shells are a poor description. Most metals' empty p shells aren't projected on, so their neighbours' counts and shares take in part of that weight.", "The remaining notes are on the crystal's structure and ground state.", "The crystal lies 76 meV per atom above another structure of this formula, one from our own calculations in space group P3m1."]}, "run_times": {"this_property": ["Our DFT code, r²SCAN single point with density of states (8 atoms, 324 k-points, 1,870-point k-mesh for the density of states): 17 s on 16 vCPUs (AMD EPYC)."]}}